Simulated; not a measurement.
{"formula": "CdIn2Se4", "space_group": "I-42m", "property": "Seebeck coefficient against doping and temperature", "of": {"carriers": "holes"}, "method": {"name": "Boltzmann equation at a constant relaxation time, on HSE06's bands with spin–orbit coupling, as our own script fitted them to its levels and r²SCAN's", "program": "The DFT code and BoltzTraP2 26.3.1", "known_error": "In our only tests with gaps over 1 eV in r²SCAN, on three oxides and TiCoSb, whose gaps reach 2.2 eV, it fell short of all 14 measured coefficients, typically by a third."}, "notes": ["BoltzTraP2 interpolated the bands from 107 k-points that symmetry leaves distinct, and misses further points near the edges by about 2 meV.", "Each mass is that of one parabolic band with as many holes and the same conductivity or Seebeck coefficient.", "The values without an axis are for grains of all orientations side by side.", "While one sign of carrier conducts, the coefficient depends on how the relaxation time changes with energy, and not on its length. The second set of values has scattering in proportion to the density of states, which in doped crystals missed measurements by more, nearly always falling short, and sometimes had the wrong sign.", "Doping only moves the Fermi level in the static crystal's bands, which is crude at 10²¹ per cm³. Phonon drag and polarons are left out, and whether the crystal can be so doped or so heated isn't calculated.", "The remaining notes are on the crystal's structure and ground state.", "The gap in r²SCAN+rVV10 is typically 20 to 30% too narrow, by our tests."], "caution": "Some of these results are doubtful; see the notes after them.", "values": {"net_doping_per_cm3": [1e+18, 1e+19, 1e+20, 1e+21], "seebeck_coefficient_microvolt_per_K": {"300 K": [438, 260, 138, 49], "600 K": [601, 406, 230, 98], "900 K": [682, 485, 295, 138]}, "seebeck_coefficient_with_scattering_by_density_of_states_microvolt_per_K": {"300 K": [316, 137, 54, 14], "600 K": [463, 271, 119, 33], "900 K": [553, 357, 180, 56]}, "seebeck_coefficient_by_axis_microvolt_per_K": {"a": {"300 K": [430, 253, 137, 50], "600 K": [598, 403, 229, 99], "900 K": [682, 485, 296, 140]}, "c": {"300 K": [464, 281, 142, 48], "600 K": [609, 413, 232, 94], "900 K": [683, 485, 294, 133]}}, "conductivity_over_relaxation_time_1e18_per_ohm_m_s": {"300 K": [0.044, 0.41, 3.4, 29], "600 K": [0.035, 0.34, 3.3, 28], "900 K": [0.031, 0.3, 3.0, 26]}, "conductivity_over_relaxation_time_by_axis_1e18_per_ohm_m_s": {"a": {"300 K": [0.05, 0.46, 3.7, 31], "600 K": [0.038, 0.38, 3.5, 30], "900 K": [0.033, 0.33, 3.2, 28]}, "c": {"300 K": [0.031, 0.3, 2.8, 24], "600 K": [0.028, 0.28, 2.7, 23], "900 K": [0.025, 0.25, 2.5, 21]}}, "undoped_seebeck_coefficient_microvolt_per_K": {"900 K": -601}, "undoped_seebeck_coefficient_with_scattering_by_density_of_states_microvolt_per_K": {"900 K": -872}, "undoped_seebeck_coefficient_by_axis_microvolt_per_K": {"a": {"900 K": -586}, "c": {"900 K": -634}}, "undoped_conductivity_over_relaxation_time_1e18_per_ohm_m_s": {"900 K": 0.00028}, "undoped_conductivity_over_relaxation_time_by_axis_1e18_per_ohm_m_s": {"a": {"900 K": 0.00029}, "c": {"900 K": 0.00026}}, "undoped_carriers_of_each_sign_per_cm3": {"900 K": 1500000000000000.0}, "fermi_level_below_the_valence_band_top_eV": {"300 K": [-0.06, 0.01, 0.1, 0.29], "600 K": [-0.2, -0.08, 0.06, 0.27], "900 K": [-0.38, -0.2, -0.01, 0.24]}, "conductivity_mass_in_electron_masses": {"300 K": [0.64, 0.69, 0.83, 0.97], "600 K": [0.82, 0.82, 0.87, 1.0], "900 K": [0.92, 0.92, 0.95, 1.1]}, "seebeck_mass_in_electron_masses": {"300 K": [0.65, 0.73, 1.2, 1.7], "600 K": [1.1, 1.2, 1.3, 1.8], "900 K": [1.4, 1.4, 1.5, 1.8]}, "highest_power_factor_over_relaxation_time_1e10_W_per_m_K2_s": {"300 K": 7.8, "600 K": 27, "900 K": 49}, "doping_at_that_power_factor_per_cm3": {"300 K": 3e+20, "600 K": 1e+21, "900 K": 1e+21}, "seebeck_coefficient_at_that_power_factor_microvolt_per_K": {"300 K": 90, "600 K": 98, "900 K": 138}, "with_a_coefficient_of_at_least_100_microvolt_per_K": {"highest_power_factor_over_relaxation_time_1e10_W_per_m_K2_s": {"300 K": 7.7, "600 K": 26}, "doping_at_that_power_factor_per_cm3": {"300 K": 2e+20, "600 K": 9e+20}, "seebeck_coefficient_at_that_power_factor_microvolt_per_K": {"300 K": 100, "600 K": 101}}, "gap_of_these_bands_eV": 1.55}, "structure": {"cell": {"a": 5.789, "c": 11.852}, "sites": [["Cd", "2a", 0, 0, 0], ["In", "4d", 0, 0.5, 0.25], ["Se", "8i", 0.2226, 0.2226, 0.3845]], "relaxed_in": "r²SCAN+rVV10", "starting_structure": "a calculated one from the Materials Project"}, "ground_state": {"method": "r²SCAN+rVV10", "program": "dft", "energy_above_hull_meV_per_atom": 0, "magnetic_order": "none"}, "notes_on_the_results": {"notes": ["The bands are r²SCAN's, corrected by a fit to HSE06's own levels at 44 k-points. Near the edges the fit misses a point that is left out of it by about 2 meV, on average.", "The bands have a gap of 1.55 eV, against a gap of 1.13 eV in r²SCAN with spin–orbit coupling.", "Within 0.3 eV of their top, the valence bands have maxima at Γ (one valley) and at Γ (one valley, 0.12 eV lower).", "The undoped values hang on the gap, and the coefficient above all on the assumption that electrons and holes have the same relaxation time. At 900 K they hold only for a perfect crystal, since a real one's defects can outnumber so few carriers. At 900 K the coefficient can be tens of μV/K off, since the sums count no state over 18 kT from the Fermi level. At 300 and 600 K the gap is too wide for the sums to give them.", "The highest power factor is sought among the dopings of 10¹⁷ to 10²¹ per cm³ that give the coefficient the carriers' own sign, and leave the Fermi level within 0.5 eV of the gap. At 600 and 900 K it is still rising at one of those limits. At 300 and 600 K its coefficient is under 100 μV/K in size, so the carriers' own conduction of heat would leave a poor thermoelectric."]}, "run_times": {"this_property": ["r²SCAN single point, 2 runs (7 atoms): 8 s (75 k-points) and 11 s (200 k-points) on 4 vCPUs (AMD EPYC).", "r²SCAN single point with band energies, 2 runs (7 atoms, 75 k-points): 7 s (bands at 3 k-points) and 13 s (bands at 49 k-points) on 4 vCPUs (AMD EPYC).", "r²SCAN+SOC single point with band energies, 3 runs (7 atoms, 75 k-points): from 15 s (bands at 27 k-points) to 19 s (bands at 34 k-points) on 16 vCPUs, summing to 51 s.", "r²SCAN+SOC single point with band energies, 3 runs (7 atoms, 75 k-points): from 18 s (bands at 12 k-points) to 26 s (bands at 4 k-points) on 4 vCPUs (Intel Xeon 6975P-C), summing to 63 s.", "Gaussian-process model of a hybrid's correction to the bands, 3 runs: 1 to 2 s each on 4 vCPUs (AMD EPYC), summing to 4 s.", "HSE06+SOC single point with band energies, 2 runs (7 atoms, 16 k-points, light settings): 3.1 min (bands at 17 k-points) and 4.0 min (bands at 22 k-points) on 16 vCPUs (AMD EPYC).", "BoltzTraP2, band interpolation and Boltzmann transport (7 atoms, 8 bands, 107 irreducible k-points): 7 s on 4 vCPUs (AMD EPYC).", "BoltzTraP2, band interpolation and search for valleys (7 atoms, 8 bands, 107 irreducible k-points): 6 s on 4 vCPUs (AMD EPYC).", "Together these used 2.2 vCPU-hours."]}}